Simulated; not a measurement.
{"formula": "CaAl4O7", "space_group": "C2/c", "property": "infrared spectrum", "method": {"name": "r²SCAN, from the harmonic vibrations at Γ and the Born charges", "program": "dft", "known_error": "In our tests of r²SCAN on 200 measured infrared and Raman lines of 41 crystals, half of the frequencies were within 1.6% and nine in ten within 7%, soft ones worst, but no intensity was compared with a measurement."}, "notes": ["By symmetry, the optical modes are 17Ag + 19Bg, seen in Raman spectra alone; and 16Au + 17Bu, seen in infrared spectra alone.", "The lines are at their harmonic, transverse frequencies. Stability away from Γ wasn't calculated. Only some are described one by one, mostly the strongest. Intensities are areas, averaged over directions and for a mole of the formula as it's written. A relative one has the largest as 100, and is null where symmetry forbids the line. Brackets give the direction of the field that is absorbed. Only the main shares of the kinetic energy are given. A line with no motion named may still stretch bonds.", "The remaining notes are on the crystal's structure and ground state.", "The gap in r²SCAN is typically 20 to 30% too narrow, by our tests."], "values": {"infrared_active_lines": 33, "strongest_line_cm-1": 762, "its_intensity_km_per_mol": 1297, "total_intensity_km_per_mol": 7804, "highest_polar_longitudinal_frequency_cm-1": 1007, "lines": [{"frequency_cm-1": 108, "symmetry": "Bg", "relative_intensity": null, "raman_active": true, "kinetic_energy": "O 60%, Ca 22%, Al 18%"}, {"frequency_cm-1": 133, "symmetry": "Bu (⊥ b)", "relative_intensity": 22, "raman_active": false, "kinetic_energy": "O 75%, Al 21%"}, {"frequency_cm-1": 536, "symmetry": "Au (∥ b)", "relative_intensity": 24, "raman_active": false, "kinetic_energy": "O 68%, Al 32%"}, {"frequency_cm-1": 555, "symmetry": "Bu (⊥ b)", "relative_intensity": 47, "raman_active": false, "kinetic_energy": "O 54%, Al 46%"}, {"frequency_cm-1": 638, "symmetry": "Bu (⊥ b)", "relative_intensity": 32, "raman_active": false, "kinetic_energy": "Al 64%, O 36%", "motion": "stretches Al–O"}, {"frequency_cm-1": 678, "symmetry": "Bu (⊥ b)", "relative_intensity": 58, "raman_active": false, "kinetic_energy": "O 74%, Al 26%", "motion": "stretches Al–O"}, {"frequency_cm-1": 762, "symmetry": "Bu (⊥ b)", "relative_intensity": 100, "raman_active": false, "kinetic_energy": "O 74%, Al 26%", "motion": "stretches Al–O"}, {"frequency_cm-1": 814, "symmetry": "Bu (⊥ b)", "relative_intensity": 63, "raman_active": false, "kinetic_energy": "O 70%, Al 30%", "motion": "stretches Al–O"}, {"frequency_cm-1": 903, "symmetry": "Au (∥ b)", "relative_intensity": 79, "raman_active": false, "kinetic_energy": "O 77%, Al 23%", "motion": "stretches Al–O"}, {"frequency_cm-1": 945, "symmetry": "Bu (⊥ b)", "relative_intensity": 1, "raman_active": false, "kinetic_energy": "O 74%, Al 26%", "motion": "stretches Al–O"}], "all_absorbing_lines_cm-1": [133, 135, 187, 188, 198, 217, 249, 255, 275, 310, 320, 325, 352, 354, 387, 415, 438, 445, 536, 555, 590, 638, 659, 678, 695, 743, 746, 762, 814, 845, 866, 903, 945], "their_relative_intensities": [22, 11, 12, 5, 3, 9, 1, 1, 17, 3, 4, 0, 1, 6, 1, 20, 6, 9, 24, 47, 2, 32, 19, 58, 0, 12, 4, 100, 63, 19, 9, 79, 1]}, "structure": {"cell": {"a": 12.856, "b": 8.875, "c": 5.449, "beta": 106.51}, "sites": [["Ca", "4e", 0, 0.1937, 0.25], ["Al", "8f", 0.1204, 0.4405, 0.7443], ["Al", "8f", 0.1632, 0.0861, 0.8038], ["O", "4e", 0, 0.468, 0.25], ["O", "8f", 0.1153, 0.0533, 0.0689], ["O", "8f", 0.1185, 0.2549, 0.6488], ["O", "8f", 0.1929, 0.4435, 0.0809]], "relaxed_in": "r²SCAN", "starting_structure": "a measured one from the Crystallography Open Database"}, "ground_state": {"method": "r²SCAN", "program": "dft", "energy_above_hull_meV_per_atom": 2, "magnetic_order": "none"}, "notes_on_the_results": {"notes": ["The Born charges, as means over directions and each element's atoms, are 2.34 for Ca, 2.61 for Al and −1.82 for O."]}, "run_times": {"this_property": ["r²SCAN DFPT Γ-point phonons, permittivity and Born charges with their ground state (24 atoms, 36 k-points): 4.7 min on 16 vCPUs (AMD EPYC)."]}}